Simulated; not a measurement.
{"formula": "Fe2Ni8Ge", "space_group": "C2/m", "property": "relaxed structure and formation energy", "method": {"name": "r²SCAN", "program": "dft", "known_error": "On magnetic metals in our tests, it missed measured formation enthalpies by 0.08 eV per atom and volumes by 2% on average. Its competing phases and elements may have used any of our builds. Put on one zero, their energies agreed within 0.13 meV per atom in nine of ten, but about one magnetic run in fifty ended in another state."}, "notes": ["A learned potential took the relaxation's first steps, and DFT finished it. No distortion of lower symmetry was looked for, except any that an order of spins or orbitals brings, so the crystal may be unstable against one.", "The hull is built from a list of measured and predicted phases of these elements, in the same method. Most of those were relaxed by a learned potential and then loosely by DFT, which in a few left the potential's cell as it was.", "In our tests the cohesive energies of 22 transition metals missed by 0.4 eV per atom on average, and a compound carries its elements' errors in proportion.", "The states at the Fermi level are averaged over about 0.1 eV.", "A label such as Ni1 counts that element's sites, in the structure's order.", "The formation energy is relative to ferromagnetic bcc Fe, ferromagnetic fcc Ni and diamond Ge.", "Our list of phases has no other structure of this formula, so none was compared.", "r²SCAN puts the magnetic metals Cr, Fe and Co too low in energy beside many of their compounds, so one that has been made can seem unstable, most of all where that element is among its competing phases. In our tests, the formation energies of CoSb, Co₂P, Zr₂Co, HfCo₂, FeGe, FeSi and Cr₃Si lay about 0.1 to 0.2 eV per atom above measured ones, but those of Pt's alloys with Cr or Fe (CrPt₃, FePt, FePt₃ and Fe₃Pt) lay about as far below.", "r²SCAN can give a metal moments that are too large, or that the real one lacks, and can choose the wrong order."], "values": {"formation_energy_eV_per_atom": -0.109, "energy_above_hull_meV_per_atom": 60, "cohesive_energy_eV_per_atom": 4.69, "band_gap_eV": 0.0, "states_at_fermi_level_per_eV_per_atom": 0.7, "unenhanced_sommerfeld_coefficient_mJ_per_K2_per_mol_of_atoms": 1.65, "density_g_per_cm3": 8.98, "volume_Å3_per_atom": 10.99, "magnetic_order": "ferromagnetic", "kind_of_order_is_decided_in_this_method": true, "net_moment_μB_per_formula_unit": 10.44, "dimensions_of_bonding": 3, "is_polar": false, "nearest_neighbours_Å": {"Fe–Ni": 2.43, "Ni–Ni": 2.45, "Ni–Ge": 2.47}, "neighbours": {"Fe": "10 Ni at 2.43 to 2.53 Å and 2 Fe at 2.60 Å [cuboctahedron]", "Ni1": "3 Fe (2 at 2.48 and 1 at 2.53 Å), 8 Ni at 2.48 to 2.52 Å and 1 Ge at 2.50 Å [cuboctahedron]", "Ni2": "3 Fe (1 at 2.44 and 2 at 2.46 Å), 8 Ni at 2.47 to 2.51 Å and 1 Ge at 2.47 Å [cuboctahedron]", "Ni3": "7 Ni at 2.47 to 2.54 Å, 3 Fe (2 at 2.47 and 1 at 2.50 Å) and 2 Ge at 2.53 Å [cuboctahedron]", "Ni4": "1 Fe at 2.43 Å, 9 Ni at 2.45 to 2.54 Å and 2 Ge at 2.51 Å [cuboctahedron]", "Ge": "12 Ni at 2.47 to 2.53 Å [cuboctahedron]"}, "shortest_distances_of_other_pairs_Å": {"Fe–Ge": 3.52, "Ge–Ge": 3.55}, "lowest_mixture_of_other_formulas": [{"formula": "FeNi3", "space_group": "Pm-3m", "share_of_atoms": 0.545, "formation_energy_eV_per_atom": -0.13, "structure_is_from": "the Materials Project"}, {"formula": "Ni3Ge", "space_group": "Pm-3m", "share_of_atoms": 0.364, "formation_energy_eV_per_atom": -0.244, "structure_is_from": "the Materials Project"}, {"formula": "FeNi", "space_group": "P4/mmm", "share_of_atoms": 0.091, "formation_energy_eV_per_atom": -0.105, "structure_is_from": "the Materials Project"}], "energy_above_that_mixture_meV_per_atom": 60}, "structure": {"cell": {"a": 12.671, "b": 3.552, "c": 5.571, "beta": 105.36}, "sites": [["Fe", "4i", 0.275, 0, 0.354], ["Ni", "4i", 0.0922, 0, 0.4554], ["Ni", "4i", 0.1809, 0, 0.9102], ["Ni", "4i", 0.3599, 0, 0.8129], ["Ni", "4i", 0.4549, 0, 0.276], ["Ge", "2a", 0, 0, 0]], "relaxed_in": "r²SCAN", "before_relaxation": {"source": "a calculated one from the Alexandria database", "space_group": "C2/m", "cell": {"a": 12.794, "b": 3.573, "c": 5.62, "beta": 105.23}, "sites": [["Fe", "4i", 0.2747, 0, 0.3558], ["Ni", "4i", 0.0926, 0, 0.4559], ["Ni", "4i", 0.1817, 0, 0.9095], ["Ni", "4i", 0.3597, 0, 0.8125], ["Ni", "4i", 0.455, 0, 0.2752], ["Ge", "2a", 0, 0, 0]]}}, "notes_on_the_results": {"notes": ["The relaxed crystal is itself among the listed phases, one from Alexandria."]}, "run_times": {"relaxation_and_ground_state": ["The learned potential PET-OMat, first guess at the structure, which DFT may not use (11 atoms): 10 s on 4 vCPUs (AMD EPYC).", "r²SCAN single point, 2 runs (11 atoms): 13 s (80 k-points, spin-polarised) and 13 s (392 k-points, light settings) on 4 vCPUs (AMD EPYC).", "r²SCAN single point, 21 runs (spin-polarised): from 13 s (11 atoms, 432 k-points, light settings) to 78 s (44 atoms, 192 k-points) on 16 vCPUs (AMD EPYC), summing to 12 min.", "r²SCAN relaxation, 4 runs (spin-polarised): from 21 s (11 atoms, 336 k-points, 5 steps) to 86 s (44 atoms, 80 k-points, 5 steps) on 16 vCPUs (AMD EPYC), summing to 3.6 min.", "r²SCAN single point with band energies, 2 runs (11 atoms, 800 k-points, bands at 241 k-points, spin-polarised): 41 to 44 s each on 16 vCPUs (AMD EPYC).", "Together these used 4.6 vCPU-hours."]}}